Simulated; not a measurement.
{"formula": "ZrC", "space_group": "Fm-3m", "property": "sound speeds, the Debye temperature, and rough estimates of the thermal conductivity", "method": {"name": "Christoffel's equation for sound, starting from the crystal as relaxed in SCAN", "program": "VASP 6.6.1", "run_in": "SCAN", "by_quantity": ["Debye temperature, longitudinal speed of sound, transverse speed of sound: SCAN, from the elastic constants"], "in_general": "The elastic constants, from strained cells in the ground state's own method, give the speeds and the Debye temperature. Cahill's model gives the conductivity of a glass, and Slack's formula a rough one for the crystal, with no scattering calculated and the anharmonicity guessed from Poisson's ratio. In our test on 51 measured crystals, with r²SCAN's elastic constants, Slack's was typically off by a factor of 2.6, either way. The ground state's own program gives the stresses. Our own scripts fit the elastic constants to them, and apply the published formulas."}, "structure": {"cell": {"a": 4.709}, "sites": [["Zr", "4a", 0, 0, 0], ["C", "4b", 0.5, 0.5, 0.5]], "relaxed_in": "SCAN", "starting_structure": "a measured one from the Crystallography Open Database"}, "values": {"longitudinal_sound_speed_of_a_polycrystal_in_km/s": 8.36, "shear_sound_speed_of_a_polycrystal_in_km/s": 5.11, "Debye_mean_of_the_sound_speeds_in_km/s": 5.64, "highest_sound_speed_in_any_direction_in_km/s": 8.5, "lowest_sound_speed_in_any_direction_in_km/s": 4.99, "acoustic_impedance_of_a_polycrystal_in_MRayl": 54.9, "Debye_temperature_from_the_elastic_constants_in_K": 713, "least_lattice_thermal_conductivity_at_300_K_by_Cahill's_model_in_W/(m_K)": 1.39, "lattice_thermal_conductivity_at_300_K_by_Slack's_formula_in_W/(m_K)": null}, "notes_on_the_results": {"notes": ["Sound, from the elastic constants by VASP's SCAN: in a polycrystal 8.36 km/s lengthwise and 5.11 in shear, from a bulk modulus of 230 GPa, a shear modulus of 171 GPa and a density of 6.57 g/cm³. Its acoustic impedance is 54.9 MRayl.", "The three waves' speeds in km/s are 8.50, 4.99 and 4.99 along a. Over all directions they range from 4.99 to 8.50.", "Debye temperature: 713 K, from a mean speed of 5.64 km/s, which is over the single crystal's directions and weights the slowest waves most.", "Cahill's model gives 1.39 W/(m K) at 300 K for the conductivity that its lattice would have as a glass, which is roughly the least that it could have.", "In SCAN it is a metal, whose electrons carry and scatter heat, so Slack's estimate is left out."]}, "run_times": {"this_calculation": ["The learned potential PET-OMat, finite-difference Hessian to precondition DFT's relaxation, 2 runs (2 atoms): 1 s each on 4 vCPUs (AMD EPYC).", "VASP, SCAN relaxation in a fixed cell for the elastic constants, 2 runs (2 atoms, 25×25×25 k-mesh, 1 step): 3.4 to 4.5 min each on 16 vCPUs (AMD EPYC).", "Together these used 2.1 vCPU-hours."]}}